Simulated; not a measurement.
{"property": "formation energy and charge levels of a defect in a 2D semiconductor or insulator", "host": "monolayer MoTe₂ (2H)", "formula": "MoTe2", "defect": "an adatom of Ru", "symbol": "Ru_ad", "series": ["Adatoms on monolayer MoTe₂, with what is put in changing", "Monolayers with Ru as an adatom, with the host changing"], "method": "Plane-wave PAW DFT in our DFT code, on a free-standing monolayer that repeats only in its plane, with no symmetry and no vibrations. r²SCAN+rVV10 made 100 rough relaxations in a cell of 36 sites at one k-point, from different sites, remade bonds, random moves and net spins, and from the lowest neutral shapes among 120 relaxations in the learned potential PET-MAD and in another. r²SCAN+rVV10 relaxed the lowest few at each charge in the main cell of 108 sites at Γ, and HSE06, which has no dispersion here, relaxed the lowest few of those, and each charge's shape at the next. r²SCAN+rVV10 also tried HSE06's lowest. rev-vdW-DF2 relaxed only r²SCAN+rVV10's lowest, or failing that HSE06's. Each of these three functionals has its own lattice, which is held. Forces were brought under 0.025 eV/Å. The charges from −2 to +2 were tried. The screened hybrid is a single point on HSE06's structure. It is r²SCAN with a share of exact exchange that follows the sheet's calculated screening, from 5% at short range to 100% at long range. Spin–orbit coupling is only in the values that name it, which are single points with any moment along the normal. Each listed charge's lowest state in the main cell was tested by our DFT code's search for lower electronic states. A charged cell is corrected to a lone defect by our own form of the dielectric-slab correction (after Komsa and others, Phys. Rev. X 4, 031044), with r²SCAN+rVV10's static polarisabilities and the far atoms' potentials.", "lab_check_and_known_error": "This kind missed its lab check for levels, sites and ionisation energies, and passed it for the type of doping. The levels were measured by tunnelling in Mo and W dichalcogenides on substrates, while these sheets are free, and are themselves uncertain by 0.1 to 0.35 eV. With spin–orbit shifts added, HSE06's one-electron levels missed 21 measured depths by 0.30 eV on average (14% of the gap, against a mark of 10%), mostly by being shallower, and ordered 87% of clearly different pairs rightly. Its charge transition levels missed 12 by 0.29 eV (15%), the screened hybrid's by 0.27 (14%), and both ordered only 55% rightly. HSE06 had the measured type of doping in 24 of 26 cases, and the site, shape or spin in 10 of 14, some of them measured on thicker crystals, and two hosts' ionisation energies missed by 3% on average. Before doubtful measurements were set aside those were 25 of 29, 10 of 15 and, for three hosts, 6%. No formation energy was checked against a measurement. In r²SCAN+rVV10, and mostly in Mo and W dichalcogenides, a cell about twice as large moved formation energies and levels by 0.02 eV on average (under 1% of the mean energy or gap), though a shallow carrier's can move by 0.2. In that functional VASP repeated 49 formation energies to 0.02 eV on average (0.7% of their mean size), and 99 levels to under 0.01 eV (0.3% of the gap). In 59 cases from across this kind, a search with three times the starts found an HSE06 state that was over 0.1 eV lower (4% of a typical gap) at 10 of 195 charges, by up to 0.85 eV, though at none in a Mo or W dichalcogenide.", "definitions": "A defect counts as named while its guests stay near their sites and no other atom leaves its own by most of a bond. Other defects of the same atoms, such as swaps, weren't searched in full. Charge transition levels are thermodynamic, between the lowest shapes and spins found at each charge, and include the weakly screened energy of charging a sheet in vacuum. Of the band gaps, only the screened hybrid's and G₀W₀'s have that energy too, so a level just beyond another method's edge (a negative depth) can be inside a free sheet's gap. The screened hybrid's depths can be a few tenths of an eV too large, as its gap is mostly wider than G₀W₀'s and lacks spin–orbit coupling. A substrate or a dielectric would narrow the gap, and make donors and acceptors shallower. A carrier spreads over the cell if its mean weight on the outer half of the atoms is over 60% of that on all. A charge that is only such a carrier isn't counted, and a method that doesn't hold a charge has no value for its levels. A defect that is positive at mid-gap acts as a donor, and one that is negative as an acceptor, while a neutral one may still be a deep trap. There two charges are given where a level lies within 0.1 eV, and a neutral defect's spread carrier counts as given up. The screening length is 2π times the in-plane polarisability. One-electron levels are Kohn–Sham eigenvalues above that method's valence band, aligned by the far atoms with no charge correction. They're among the ten bands on either side of the last filled one, less those that spread over the cell. Without spin or spin–orbit coupling each holds two electrons. HSE06's solid reservoirs have r²SCAN+rVV10's cells, which are scaled to its own minimum unless they hold layers, chains or molecules. In a limit that is rich in one of the host's elements, the monolayer sets the other's, and no further compound is considered. A method in which the monolayer is unstable against its elements has no such limits. Heights count from the bent sheet, and nearest atoms are in Å from the defect's middle, with z along the normal. Moments are Hirshfeld's. A small v is a vacancy.", "notes": ["HSE06 suits metals poorly, so its formation energies that rest on metallic Ru are less sure, though the levels don't rest on that. In HSE06, r²SCAN+rVV10 and rev-vdW-DF2 that metal has a cohesion of about 5.3, 6.7 and 7.2 eV an atom.", "In HSE06 and r²SCAN+rVV10 neutral Ru_ad is metastable, since the same atoms are lower as another defect, which is described at the end. No barrier between them was calculated, and no other neutral value is of that form.", "At the charge +2, HSE06 didn't hold a further hole at the defect.", "In HSE06 the level to the charge -2 lies well inside the conduction band, and isn't listed."], "host_values": {"lattice_constants_Å": {"HSE06": [3.512], "r²SCAN+rVV10": [3.54], "rev-vdW-DF2": [3.538]}, "bonds_in_HSE06_Å": {"Mo–Te": [2.7]}, "band_gap_eV": {"HSE06": 1.57, "screened hybrid": 1.9, "r²SCAN+rVV10": 1.17, "rev-vdW-DF2": 1.11, "r²SCAN+rVV10 with spin–orbit coupling": 1.04, "G₀W₀ from r²SCAN, on HSE06's structure": 1.67}, "valence_band_from_the_vacuum_eV": {"HSE06": -5.22, "screened hybrid": -5.4, "r²SCAN+rVV10": -5.08, "rev-vdW-DF2": -5.08, "r²SCAN+rVV10 with spin–orbit coupling": -4.95}, "static_screening_length_in_r²SCAN+rVV10_Å": 67.6, "carriers_trapped_by_the_perfect_sheet": {"about": "In the same cells and methods, the sheet with no defect was searched for a pair of holes or of electrons that traps itself, from joined atoms and broken bonds, and in HSE06 for a single carrier, from a few distortions. A positive depth means that they are lower trapped than in the band, and a negative one that the state is metastable. No barrier to trapping was calculated, and none of this was checked against a measurement.", "states": [{"carriers": "an electron", "structure_in_HSE06": "No bond is made or broken. The largest moment is 0.78 μB, on Mo.", "transition": "(0/-1)", "below_the_conduction_band_eV": {"HSE06": -0.06, "screened hybrid": 0.02}}, {"carriers": "two electrons", "structure_in_HSE06": "No bond is made or broken. The largest moment is 0.80 μB, on Mo.", "transition": "(0/-2)", "below_the_conduction_band_eV": {"HSE06": -0.33, "screened hybrid": -0.24}}]}, "formation_energy_eV_per_formula_unit": {"HSE06": -1.0, "r²SCAN+rVV10": -0.66, "rev-vdW-DF2": -0.53}}, "formation_energy_when_neutral_eV": {"caution": "Some of these results are doubtful; see the notes after them.", "from hcp Ru": {"HSE06": 3.42, "r²SCAN+rVV10": 3.96, "rev-vdW-DF2": 4.13}, "notes_on_the_results": {"caution": ["At the charge 0 the same atoms were 1.2 eV lower as another defect, in HSE06, which isn't counted."]}}, "energy_released_as_the_free_neutral_atom_joins_the_sheet_eV": {"HSE06": 1.86, "r²SCAN+rVV10": 2.71, "rev-vdW-DF2": 3.03}, "charge_with_the_Fermi_level_at_mid_gap": {"HSE06": "0", "screened hybrid": "0", "r²SCAN+rVV10": "0", "rev-vdW-DF2": "0"}, "charges_stable_within_the_gap": {"HSE06": [1, 0, -1], "screened hybrid": [1, 0, -1]}, "charge_transition_levels": [{"transition": "(+1/0)", "caution": "Some of these results are doubtful; see the notes after them.", "from_the_vacuum_eV": {"HSE06": -4.67, "screened hybrid": -4.8, "r²SCAN+rVV10": -4.9, "rev-vdW-DF2": -5.04, "r²SCAN+rVV10 with spin–orbit coupling": -4.88}, "above_the_valence_band_eV": {"HSE06": 0.55, "screened hybrid": 0.6, "r²SCAN+rVV10": 0.17, "rev-vdW-DF2": 0.04, "r²SCAN+rVV10 with spin–orbit coupling": 0.06}, "below_the_conduction_band_eV": {"HSE06": 1.02, "screened hybrid": 1.3, "r²SCAN+rVV10": 1.0, "rev-vdW-DF2": 1.07, "r²SCAN+rVV10 with spin–orbit coupling": 0.97}, "notes_on_the_results": {"caution": ["At the charge 0 the same atoms were 1.2 eV lower as another defect, in HSE06, which isn't counted."]}}, {"transition": "(0/-1)", "caution": "Some of these results are doubtful; see the notes after them.", "from_the_vacuum_eV": {"HSE06": -3.82, "screened hybrid": -3.9, "r²SCAN+rVV10": -4.0, "rev-vdW-DF2": -4.19, "r²SCAN+rVV10 with spin–orbit coupling": -3.98}, "above_the_valence_band_eV": {"HSE06": 1.4, "screened hybrid": 1.5, "r²SCAN+rVV10": 1.08, "rev-vdW-DF2": 0.89, "r²SCAN+rVV10 with spin–orbit coupling": 0.96}, "below_the_conduction_band_eV": {"HSE06": 0.17, "screened hybrid": 0.41, "r²SCAN+rVV10": 0.1, "rev-vdW-DF2": 0.22, "r²SCAN+rVV10 with spin–orbit coupling": 0.08}, "notes_on_the_results": {"caution": ["At the charge 0 the same atoms were 1.2 eV lower as another defect, in HSE06, which isn't counted. At the charge -1 the same atoms were 1.0 eV lower as another defect, in r²SCAN+rVV10's rough search, which isn't counted."]}}], "agreement_of_the_methods": "HSE06, r²SCAN+rVV10 and rev-vdW-DF2 agree on the sign of the formation energy from the elements, and span 0.71 eV, or 17% of the largest. HSE06, screened hybrid, r²SCAN+rVV10 and rev-vdW-DF2 agree on its charge at mid-gap. From the vacuum, the 4 functionals' (+1/0) levels span 0.37 eV, or 24% of HSE06's gap. From the vacuum, the 4 functionals' (0/-1) levels span 0.37 eV, or 24% of HSE06's gap.", "states": [{"charge": 1, "method": "HSE06", "net_spin_μB": 3, "structure": "One Ru lies 1.50 Å beyond the sheet's outer plane of atoms, in line with a site of Mo along the normal, with 3 Te at 2.61 Å and 1 Mo at 3.26 Å.", "largest_moments_μB": ["Ru 2.30", "Mo 0.20", "Te 0.07", "Te 0.07", "Te 0.07"], "Bader_charges_e": ["Ru +0.21"], "one_electron_levels_in_the_gap_eV": {"HSE06": ["1.44: up, empty, 66% on Mo, 21% on Te, 13% on Ru", "1.30: down, empty, 39% on Mo, 31% on Ru, 30% on Te", "1.35 (×2): down, empty, 38% on Ru, 37% on Mo, 26% on Te"], "r²SCAN+rVV10 with spin–orbit coupling": ["0.58: empty", "0.63 (×2): empty", "0.94: empty"]}, "charge_correction_eV": 0.71, "nearest_atoms": ["Ru 0.00 0.00 3.32", "Te 1.83 -1.06 1.80", "Te -1.83 -1.05 1.80", "Te 0.00 2.12 1.80", "Mo 0.00 0.00 0.07"], "next_states_found": [{"higher_by_eV": {"HSE06": 0.4}, "net_spin_μB": 1, "structure": "One Ru lies 1.35 Å beyond the sheet's outer plane of atoms, in line with a site of Mo along the normal, with 3 Te at 2.55 Å and 1 Mo at 3.06 Å."}]}, {"charge": 0, "method": "HSE06", "net_spin_μB": 2, "structure": "One Ru lies 1.20 Å beyond the sheet's outer plane of atoms, in line with a site of Mo along the normal, with 3 Te at 2.51 Å and 1 Mo at 2.86 Å.", "largest_moments_μB": ["Ru 1.47", "Mo 0.80", "Mo -0.05", "Mo -0.05", "Mo -0.05", "Mo -0.05", "Mo -0.05"], "Bader_charges_e": ["Ru -0.11"], "one_electron_levels_in_the_gap_eV": {"HSE06": ["0.21: down, filled, 36% on Mo, 33% on Te, 31% on Ru", "1.50 (×2): down, empty, 48% on Mo, 27% on Te, 25% on Ru"], "r²SCAN+rVV10 with spin–orbit coupling": ["0.05: filled", "0.80: empty", "0.83: empty"]}, "nearest_atoms": ["Ru 0.00 0.00 3.09", "Te 0.00 2.24 1.94", "Te 1.94 -1.12 1.95", "Te -1.94 -1.12 1.94", "Mo 0.00 0.00 0.23"], "next_states_found": [{"higher_by_eV": {"HSE06": 0.28}, "net_spin_μB": 0, "structure": "One Ru lies 1.21 Å beyond the sheet's outer plane of atoms, in line with a site of Mo along the normal, with 3 Te at 2.51 Å and 1 Mo at 2.87 Å. Its moments are opposed (a broken-symmetry state), so this isn't a true gap between multiplets."}]}, {"charge": -1, "method": "HSE06", "net_spin_μB": 1, "structure": "One Ru lies 1.15 Å beyond the sheet's outer plane of atoms, in line with a site of Mo along the normal, with 3 Te at 2.46 (×2) and 2.50 Å and 1 Mo at 2.82 Å.", "largest_moments_μB": ["Ru 0.91", "Mo 0.22", "Mo -0.12", "Mo -0.11", "Mo 0.07", "Mo 0.06"], "Bader_charges_e": ["Ru -0.28"], "one_electron_levels_in_the_gap_eV": {"HSE06": ["0.14: up, filled, 39% on Mo, 31% on Ru, 31% on Te", "0.29: up, filled, 37% on Mo, 33% on Te, 30% on Ru", "0.39: up, filled, 39% on Mo, 35% on Ru, 26% on Te", "0.11: down, filled, 39% on Ru, 34% on Mo, 26% on Te", "0.16: down, filled, 45% on Ru, 28% on Mo, 27% on Te", "0.47: down, filled, 35% on Mo, 33% on Te, 32% on Ru", "0.68: down, filled, 43% on Mo, 36% on Ru, 22% on Te"], "r²SCAN+rVV10 with spin–orbit coupling": ["0.07 (×2): filled", "0.13: filled", "0.21: filled", "0.29: filled", "0.35: filled", "0.56: filled", "0.98: empty"]}, "charge_correction_eV": 0.64, "nearest_atoms": ["Ru 0.00 0.00 3.03", "Te 1.89 -1.14 1.95", "Te -0.05 2.21 1.95", "Te -1.95 -1.12 1.94", "Mo 0.02 0.01 0.20"], "next_states_found": [{"higher_by_eV": {"HSE06": 0.18}, "net_spin_μB": 3, "structure": "One Ru lies 1.23 Å beyond the sheet's outer plane of atoms, in line with a site of Mo along the normal, with 3 Te at 2.51 (×2) and 2.53 Å and 1 Mo at 2.92 Å. Its moments are opposed (a broken-symmetry state), so this isn't a true gap between multiplets."}]}], "lowest_neutral_shapes_of_the_search": [{"method": "r²SCAN+rVV10, roughly, in the small cell", "above_the_lowest_eV": 0.0, "net_spin_μB": 2, "structure": "One Ru lies 1.15 Å beyond the sheet's outer plane of atoms, in line with a site of Mo along the normal, with 3 Te at 2.50 Å and 1 Mo at 2.83 Å."}, {"method": "r²SCAN+rVV10, roughly, in the small cell", "above_the_lowest_eV": 0.74, "net_spin_μB": 2, "structure": "One Ru lies 1.77 Å beyond the sheet's outer plane of atoms, in a hollow, with 3 Te at 2.64 Å."}, {"method": "r²SCAN+rVV10, roughly, in the small cell", "above_the_lowest_eV": 0.8, "net_spin_μB": 2, "structure": "One Ru lies 0.83 Å beyond the sheet's outer plane of atoms, in a hollow, with 3 Te at 2.46 Å and 3 Mo at 3.21 and 3.27 (×2) Å."}], "the_same_neutral_atoms_as_another_defect": {"lower_by_eV": {"HSE06": 1.2, "r²SCAN+rVV10": 1.49}, "method": "HSE06", "net_spin_μB": 2, "structure": "One Ru lies in the sheet's middle plane, in a hollow, with 3 Mo at 2.48 (×2) and 2.52 Å and 6 Te at 2.67 Å. Of the host's atoms, these have drawn together: Mo–Mo from 3.51 to 3.14 Å and Mo–Mo from 3.51 to 3.15 Å (×3)."}, "run_times": ["r²SCAN+rVV10 single point in our DFT code (36 atoms): 14 s on 4 vCPUs (AMD EPYC).", "r²SCAN+rVV10 rough relaxations of the search, up to eight in turn, in our DFT code, 18 runs (37 atoms): 68 to 3,592 s each on 4 vCPUs (AMD EPYC, Intel Xeon).", "relaxations with a learned potential, and not DFT (37 atoms): 6 s on one shared H100.", "relaxations with the learned potential PET-MAD, and not DFT (37 atoms): 135 s on 16 vCPUs (AMD EPYC).", "r²SCAN+rVV10 single point in our DFT code, 6 runs (108 to 109 atoms): 43 to 577 s each on 16 vCPUs (AMD EPYC, Intel Xeon).", "r²SCAN+rVV10 relaxation in our DFT code, 10 runs (109 atoms): 75 to 1,162 s each on 16 vCPUs (AMD EPYC, Intel Xeon).", "HSE06 single point in our DFT code (108 atoms): 14 s on one H100.", "HSE06 relaxation in our DFT code, 8 runs (109 atoms): 19 to 60 s each on one H200.", "HSE06 relaxation in our DFT code, 4 runs (109 atoms): 464 to 4,058 s each on 16 vCPUs (AMD EPYC, Intel Xeon).", "r²SCAN+rVV10 search for a lower electronic state in our DFT code, 5 runs (109 atoms): 521 to 779 s each on 16 vCPUs (AMD EPYC, Intel Xeon 6975P-C, Intel Xeon Platinum 8488C).", "HSE06 search for a lower electronic state in our DFT code (109 atoms): 74 s on one H200.", "HSE06 search for a lower electronic state in our DFT code, 2 runs (109 atoms): 2,081 to 5,774 s each on 16 vCPUs (AMD EPYC, Intel Xeon).", "screened hybrid single point in our DFT code (108 atoms): 31 s on one H200.", "screened hybrid single point with a search for a lower electronic state in our DFT code, in which at least one calculation stopped for want of memory, 3 runs (109 atoms): 930 to 4,325 s each on 16 vCPUs (AMD EPYC, AMD EPYC 9755).", "screened hybrid single point with a search for a lower electronic state in our DFT code, 3 runs (109 atoms): 2,843 to 4,814 s each on 60 vCPUs (AMD EPYC, Intel Xeon).", "rev-vdW-DF2 single point in our DFT code (108 atoms): 26 s on 16 vCPUs (AMD EPYC).", "rev-vdW-DF2 relaxation with a search for a lower electronic state in our DFT code, 4 runs (109 atoms): 80 to 339 s each on 16 vCPUs (AMD EPYC, Intel Xeon).", "r²SCAN+rVV10 spin–orbit single point in our DFT code (108 atoms): 15 s on one H200.", "r²SCAN+rVV10 spin–orbit single point with a search for a lower electronic state in our DFT code, 4 runs (109 atoms): 776 to 1,811 s each on 32 vCPUs (AMD EPYC 9755, Intel Xeon).", "HSE06 search for a lower electronic state in our DFT code, in which at least one calculation stopped for want of memory (109 atoms): 4,359 s on 16 vCPUs (AMD EPYC 9755).", "HSE06 search for a lower electronic state in our DFT code (109 atoms): 1,257 s on 60 vCPUs (AMD EPYC).", "HSE06 search for a lower electronic state in our DFT code (109 atoms): 3,812 s on 32 vCPUs (Intel Xeon).", "screened hybrid single point with a search for a lower electronic state in our DFT code (109 atoms): 2,465 s on 32 vCPUs (Intel Xeon)."]}